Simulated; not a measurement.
{"formula": "Ag3MnI2F6", "space_group": "C2/m", "property": "plasma frequency and Fermi velocity", "method": {"name": "r²SCAN+U (U = 1.7 eV on Mn)", "program": "The DFT code and BoltzTraP2 26.3.1", "known_error": "In our tests on 28 metals, its plasma frequencies missed the measured ones by 13% in the median and were mostly too high, most of all in the magnets Fe and FeSn, at 1.7 and 2.6 times the measured."}, "notes": ["BoltzTraP2 interpolated the bands from 641 irreducible k-points. The sums over the Fermi surface are at 300 K, without spin–orbit coupling. The plasma frequency is Drude's, unscreened. All electrons are taken to have one mean free path λ, which isn't calculated. Correlations that make electrons heavier are left out.", "These figures depend on the U, and this method can leave a real Mott insulator metallic.", "These are the figures of the magnetic order that is given, and can change much with that order.", "The remaining notes are on the crystal's structure and ground state.", "r²SCAN+U can choose the wrong magnetic order, or give one to a crystal that really has none."], "caution": "The crystal's structure or ground state is in some doubt; see the notes after the results.", "structure": {"cell": {"a": 12.724, "b": 6.409, "c": 5.512, "beta": 91.13}, "sites": [["Ag", "2a", 0, 0, 0], ["Ag", "4f", 0.25, 0.25, 0.5], ["Mn", "2d", 0, 0.5, 0.5], ["I", "4i", 0.2055, 0, 0.889], ["F", "4i", 0.3816, 0, 0.3099], ["F", "8j", 0.0604, 0.2967, 0.3175]], "relaxed_in": "r²SCAN+U (U = 1.7 eV on Mn)", "starting_structure": "a calculated one from the Alexandria database"}, "values": {"plasma_frequency_eV": 1.51, "rms_fermi_velocity_1e5_m_per_s": 2.09, "resistivity_times_mean_free_path_1e-16_ohm_m2": 50.6, "lowest_plasma_frequency_eV": 0.9, "highest_plasma_frequency_eV": 1.93, "resistivity_times_mean_free_path_along_best_axis_1e-16_ohm_m2": 33.5, "resistivity_times_mean_free_path_along_worst_axis_1e-16_ohm_m2": 108, "spin_polarisation_of_current_percent": 14}, "ground_state": {"method": "r²SCAN+U", "program": "dft", "energy_above_hull_meV_per_atom": 57, "magnetic_order": "ferromagnetic"}, "notes_on_the_results": {"notes": ["The plasma frequency is 1.93 eV along b, 1.53 at 4° from c and 0.90 at 4° from the normal to the bc plane, with a root mean square of 1.51.", "The resistivity times λ is 33.5 × 10⁻¹⁶ Ω m² along b, 49.5 along c and 108 normal to the bc plane, with a harmonic mean of 50.6.", "The mean plasma frequency is 1.14 eV for the majority spin and 0.99 eV for the minority spin, which add in squares. In these sums the two spins have 0.22 and 0.15 states per eV and atom, with root-mean-square velocities of 2.03 and 2.17 × 10⁵ m/s. With one relaxation time, the current's spin polarisation is 14%, in favour of the majority spin.", "The remaining notes are on the crystal's structure and ground state.", "The ground state's Fermi level lies about 0.6 eV below a gap of about 1.1 eV, with 1 hole between them for every 12 atoms.", "The crystal comes out as a metal with its U, which suits insulators: a U favours moments, and an order of charges or orbitals that would open a gap can be missed."]}, "run_times": {"this_property": ["r²SCAN+U single point with band energies, 6 runs (12 atoms, 512 k-points, spin-polarised): from 47 s (bands at 95 k-points) to 2.1 min (bands at 321 k-points) on 16 vCPUs (Intel Xeon), summing to 9.1 min.", "BoltzTraP2, band interpolation and Boltzmann transport, 3 runs (12 atoms, 6 bands): from 2 s (95 irreducible k-points) to 5 s (641 irreducible k-points) on 4 vCPUs (AMD EPYC), summing to 9 s.", "Together these used 2.4 vCPU-hours."]}}